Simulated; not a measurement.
{"formula": "In2Ti3S8", "space_group": "C2/m", "property": "orbital make-up of the electronic states", "method": {"name": "r²SCAN, with Löwdin's projections of the states", "program": "our DFT code", "known_error": "In our tests on 61 crystals, our DFT code and VASP agreed within 0.05 eV on a centre and 1 point on a share nine times in ten, but another choice of orbitals often changes a share by 10 to 60% of itself, and typically moves a centre by 0.1 eV, or by 0.3 for an early metal's d and 0.7 for a metal's p."}, "notes": ["Our DFT code projects the states on free atoms' orbitals, made orthogonal by Löwdin's method, and our own script averages over energy, so counts and shares are approximate.", "A shell's centre is the mean energy of the middle 80% of its filled states, over all its element's atoms, and its marks are the means around their 10% and 90% points. Its count includes its share of the bonds, so a formally empty shell has one too.", "Energies are from the Fermi level, and states are counted down to −17 eV. A shell may have gaps between its marks, so its centre is a mean and needn't be a level. Weight in a distant band can pull a mark far out, and the centre too.", "Densities of states are of both spins, and are converged to about 5%, except beside narrow peaks and in dips. Those at the Fermi level are averaged over about 0.1 eV, so beside a steep edge they take in its tail.", "The rest of the states lies in shells that aren't named, such as most elements' outer s, or in no orbital, as between the atoms. Most metals' empty p shells aren't projected on, so their neighbours' counts and shares take in part of that weight.", "These states are calculated without spin–orbit coupling, which would split In 5p.", "The remaining notes are on the crystal's structure and ground state.", "r²SCAN can give a metal moments that are too large, or that the real one lacks, and can choose the wrong order."], "caution": "The crystal's structure or ground state is in some doubt; see the notes after the results.", "values": {"filled_shells": {"In 5s": {"electrons_per_atom": 1.0, "centre_eV": -7.44, "lower_mark_eV": -13.8, "upper_mark_eV": -3.0}, "In 5p": {"electrons_per_atom": 1.5, "centre_eV": null, "lower_mark_eV": null, "upper_mark_eV": -2.7}, "Ti 3d": {"electrons_per_atom": 2.6, "centre_eV": -3.14, "lower_mark_eV": null, "upper_mark_eV": -0.3}, "S 3p": {"electrons_per_atom": 4.7, "centre_eV": -3.52, "lower_mark_eV": -5.6, "upper_mark_eV": -1.8}}, "states_at_the_fermi_level_per_eV_per_atom": 0.082, "mean_states_per_eV_per_atom_in_ranges_from_the_fermi_level": {"−1.5 to 0 eV": 0.19, "−0.3 to 0 eV": 0.22, "0 to 0.3 eV": 0.13, "0 to 1.5 eV": 0.7}, "shares_at_the_fermi_level_percent": {"Ti 3d": 75, "S 3p": 11, "In 5s": 5, "In 5p": 4, "the rest": 5}, "states_at_the_fermi_level_per_eV_per_atom_of_its_element": {"In 5s": 0.029, "In 5p": 0.019, "Ti 3d": 0.27, "S 3p": 0.014}}, "structure": {"cell": {"a": 12.808, "b": 7.315, "c": 6.305, "beta": 109.93}, "sites": [["In", "4i", 0.3161, 0, 0.8618], ["Ti", "2a", 0, 0, 0], ["Ti", "4h", 0, 0.2762, 0.5], ["S", "4i", 0.1076, 0, 0.74], ["S", "4i", 0.3739, 0, 0.2823], ["S", "8j", 0.1147, 0.2248, 0.2664]], "relaxed_in": "r²SCAN", "starting_structure": "a calculated one from the Alexandria database"}, "ground_state": {"method": "r²SCAN", "program": "our DFT code", "energy_above_hull_meV_per_atom": 64, "magnetic_order": "antiferromagnetic"}, "notes_on_the_results": {"notes": ["Part of In 5p lies far down, among the s bands, which pull its lower mark down to −13.5 eV, and can pull its centre too, which comes out at −7.15 eV, so neither is given as a value.", "Part of Ti 3d lies far down, among the s bands, which pull its lower mark down to −7.8 eV, so that isn't given as a value.", "Within 1.5 eV of the Fermi level the density of states, per eV and atom and averaged over about 0.1 eV, is highest (1.30) at +0.90 eV. It stays above half of that from +0.48 to +1.38 eV. Unaveraged, it is under 0.002, as in a gap or a very light band, from about −1.08 to −0.73 eV.", "The remaining notes are on the crystal's structure and ground state.", "The ground state's bands, in r²SCAN, touch or overlap only slightly, and that functional can close a real gap."]}, "run_times": {"this_property": ["Our DFT code, r²SCAN single point with density of states (26 atoms, 90 k-points, 594-point k-mesh for the density of states, spin-polarised): 3.4 min on 16 vCPUs (Intel Xeon)."]}}